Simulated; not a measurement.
{"formula": "Ba2Pt4InGe3", "space_group": "P-4m2", "property": "plasma frequency and Fermi velocity", "method": {"name": "r²SCAN", "program": "The DFT code and BoltzTraP2 26.3.1", "known_error": "In our tests on 28 metals, its plasma frequencies missed the measured ones by 13% in the median and were mostly too high, most of all in the magnets Fe and FeSn, at 1.7 and 2.6 times the measured."}, "notes": ["BoltzTraP2 interpolated the bands from 252 irreducible k-points. The sums over the Fermi surface are at 300 K, without spin–orbit coupling. The plasma frequency is Drude's, unscreened. All electrons are taken to have one mean free path λ, which isn't calculated. Correlations that make electrons heavier are left out."], "structure": {"cell": {"a": 4.566, "c": 10.371}, "sites": [["Ba", "2g", 0, 0.5, 0.2457], ["Pt", "1a", 0, 0, 0], ["Pt", "1b", 0.5, 0.5, 0], ["Pt", "2g", 0, 0.5, 0.637], ["In", "1c", 0.5, 0.5, 0.5], ["Ge", "1d", 0, 0, 0.5], ["Ge", "2g", 0, 0.5, 0.8842]], "relaxed_in": "r²SCAN", "starting_structure": "a calculated one from the Alexandria database"}, "values": {"plasma_frequency_eV": 4.06, "rms_fermi_velocity_1e5_m_per_s": 4.89, "resistivity_times_mean_free_path_1e-16_ohm_m2": 15.7, "lowest_plasma_frequency_eV": 3.34, "highest_plasma_frequency_eV": 4.37, "resistivity_times_mean_free_path_along_best_axis_1e-16_ohm_m2": 12.9, "resistivity_times_mean_free_path_along_worst_axis_1e-16_ohm_m2": 27.5}, "ground_state": {"method": "r²SCAN", "program": "dft", "energy_above_hull_meV_per_atom": 67, "magnetic_order": "none"}, "notes_on_the_results": {"notes": ["The plasma frequency is 4.37 eV in the ab plane and 3.34 along c, with a root mean square of 4.06. On their own k-mesh, these sums have 0.57 states per eV and atom at the Fermi level.", "The resistivity times λ is 12.9 × 10⁻¹⁶ Ω m² in the ab plane and 27.5 along c, with a harmonic mean of 15.7."]}, "run_times": {"this_property": ["r²SCAN single point with band energies (10 atoms, 196 k-points, bands at 50 k-points): 33 s on 4 vCPUs (AMD EPYC).", "r²SCAN single point with band energies, 4 runs (10 atoms, 196 k-points): from 13 s (bands at 252 k-points) to 45 s (bands at 320 k-points) on 16 vCPUs (AMD EPYC), summing to 2.0 min.", "BoltzTraP2, band interpolation and Boltzmann transport, 3 runs (10 atoms, 8 bands): from 4 s (50 irreducible k-points) to 6 s (105 irreducible k-points) on 4 vCPUs (Intel Xeon), summing to 15 s.", "Together these used 35 vCPU-minutes."]}}